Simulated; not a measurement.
{"material": "amorphous SiO₂/largely crystalline HfO₂ with an oxide layer of 75% Th and 25% Ge", "family": "dipole layers between amorphous silica and largely crystalline hafnia", "design": {"dopant": "Ge", "codopant": "Th", "share": 75}, "added_cations_1e14_per_cm2": {"Ge": 1.81, "Th": 5.44}, "method": "Learned potentials made this structure. NEP89 quenched the two films, and PET-MAD relaxed them, and then, with every mass set to 25 u, melted the middle of the stack at 5000 K, held it at 3200 K for 4.5 ps, cooled it to 1400 K in 9 ps and then to 100 K, and relaxed it. r²SCAN at 500 eV (PAW, Γ point, dipole correction) then relaxed it for up to 12 steps, towards 0.12 eV/Å. Atoms tagged 0 stayed where the potentials put them, and those tagged 2 moved as one body. The undoped stacks' and crystalline oxides' values were calculated beforehand in the DFT code, with the same PAW files. A threshold shift is the vacuum step of a blank, which is the same stack with a layer of HfO₂, less this stack's.", "check_against_measurements": "This method missed its check: for six elements, differences between mean shifts were 0.32 V off, where 0.25 was allowed and predicting no change gives 0.44. That supports a large change's direction, and not its size. The other quantities are unchecked. No measured shift was compared for Ge. No measured shift was compared for Th.", "limits": "There is no silicon channel, gate metal or fixed charge, and the layer was put at the interface by hand. The potentials have no explicit long-range electrostatics. PET-MAD's energies favour large dipoles more than r²SCAN's do, so it probably exaggerates differences between layers. The slab's free faces can set its gap. The melt's height is fixed by an assumed volume for each oxide, which the added thickness mostly repeats.", "note": "This is one small glass. Its step scatters from glass to glass by 0.6 to 1.2 V, depending on the layer, so only the mean of many is a prediction. A state's shares are as the DFT code divides it among the atoms, and another division would give other shares.", "zero_of_the_shifts": "The blank only adds HfO₂ to HfO₂, which should shift nothing, yet its vacuum step lies 0.26 ± 0.05 V from that of the stack with no layer, for an unknown cause. So the zero of these shifts is unsure by about that much, and those from the blank were mostly more negative than the measured ones.", "threshold_shift_of_all_cells_V": {"mean": -0.305, "standard_error": 0.062, "cells": 126, "mean_from_the_stack_with_no_layer": -0.036}, "r2SCAN": {"vacuum_step_hafnia_less_silica_eV": -1.214, "slab_gap_eV": 4.294, "highest_filled_state_shares": {"Si": 0.0, "O": 0.95, "Hf": 0.05, "Th": 0.0, "Ge": 0.0}, "lowest_empty_state_shares": {"Si": 0.01, "O": 0.51, "Hf": 0.34, "Th": 0.1, "Ge": 0.05}, "threshold_shift_V": -0.391, "largest_force_left_eV_per_angstrom": 0.119, "dopants": {"Ge": {"effective_coordination_number": 3.94, "oxygen_bond_angstrom": 1.756, "share_of_its_oxygens_on_Si": 0.5, "share_of_its_oxygens_on_Hf": 0.5}, "Th": {"effective_coordination_number": 5.54, "oxygen_bond_angstrom": 2.32, "share_of_its_oxygens_on_Si": 0.41, "share_of_its_oxygens_on_Hf": 0.7}}, "Si_O_Si_bridges": 37, "oxygens_on_one_Si": 22, "O_O_bonds": 0}, "structure_from_the_learned_potentials": {"cell_angstrom": [10.5, 10.5, 30.0], "elements": "Si Si O O Si O O Si O Si Si Si O O O O Si Si O O O O Si O O O O O Si O Si O O O O O Si O Si O Si O O O O O O O O O Si O Si Si Si Si O Si O O O O O Si Si O O O O O O Si O Hf O Hf O O O O O O O O O Hf O Hf Hf O O O O O O Hf Hf O Hf Hf O O O O O O Hf Hf O Hf Hf Hf O O Hf O Hf O O Hf O Hf O O Hf Hf O Hf O O O O O O Hf O O O O Hf O Hf O O O O Th O O O Th O O O O O Th Th O O O Ge O Th O Th O Ge", "tags": "011000010001101000101101010110100101011010111000000101110001111011010101222121111121211212211212111121122221112122212222222212112221112211221111111111111111111111111111", "positions_angstrom": [[4.136, 7.156, 6.481], [10.05, 9.24, 17.794], [8.504, 4.328, 11.554], [8.192, 3.64, 8.799], [0.783, 10.255, 6.133], [3.46, 0.611, 9.165], [5.888, 6.121, 8.7], [3.552, 0.15, 13.267], [10.328, 5.417, 8.078], [1.398, 2.364, 6.626], [1.23, 7.497, 6.052], [5.312, 3.368, 12.688], [10.13, 7.917, 12.329], [1.045, 3.868, 6.202], [2.658, 2.76, 10.227], [9.166, 0.664, 8.998], [3.33, 0.616, 7.558], [4.938, 7.411, 9.096], [7.616, 7.467, 11.755], [4.761, 0.127, 7.018], [7.488, 2.039, 10.799], [6.021, 7.013, 14.137], [5.347, 4.935, 7.677], [2.228, 9.723, 13.565], [4.253, 4.158, 8.587], [4.092, 8.281, 18.498], [7.31, 9.97, 7.234], [1.45, 6.67, 9.938], [9.045, 8.13, 11.134], [4.71, 5.647, 6.362], [8.499, 3.209, 10.355], [0.608, 2.029, 8.007], [0.932, 1.259, 5.498], [1.1, 0.652, 10.266], [3.703, 7.352, 8.04], [3.224, 5.11, 10.87], [5.804, 9.42, 7.302], [5.08, 3.411, 11.07], [8.12, 4.459, 13.133], [8.168, 1.87, 6.852], [10.495, 1.49, 9.409], [9.794, 10.191, 6.729], [8.255, 0.397, 16.195], [8.316, 0.652, 13.558], [3.276, 1.153, 14.566], [0.265, 6.257, 5.609], [1.03, 7.616, 7.681], [5.348, 8.243, 6.234], [2.071, 10.156, 7.151], [5.714, 8.797, 8.806], [7.937, 3.423, 7.226], [10.046, 2.709, 10.35], [8.584, 0.428, 7.476], [2.629, 1.165, 10.414], [3.838, 3.856, 10.132], [2.762, 6.627, 10.866], [6.418, 3.913, 7.049], [10.377, 4.962, 6.516], [2.784, 7.264, 5.624], [4.142, 7.458, 10.496], [4.934, 9.824, 13.442], [8.551, 9.648, 11.012], [8.653, 5.907, 13.75], [0.256, 6.779, 8.846], [8.753, 10.21, 14.78], [5.727, 1.889, 13.105], [2.973, 2.084, 6.928], [9.52, 7.461, 9.69], [0.846, 8.879, 5.282], [2.385, 7.037, 12.35], [8.918, 4.305, 6.271], [1.311, 1.194, 18.25], [3.518, 0.269, 24.654], [10.138, 7.267, 23.191], [6.004, 2.017, 22.891], [9.826, 6.273, 17.083], [6.002, 5.516, 22.898], [4.427, 2.456, 18.784], [6.613, 9.982, 19.852], [0.306, 2.313, 18.733], [6.457, 4.51, 13.132], [2.252, 0.674, 19.446], [0.753, 9.015, 22.898], [2.192, 5.65, 19.081], [0.751, 5.518, 22.904], [4.849, 5.383, 14.83], [7.062, 2.123, 18.168], [2.225, 2.018, 24.283], [8.161, 9.044, 20.584], [8.767, 3.766, 24.659], [8.728, 2.022, 22.695], [6.682, 8.565, 17.296], [10.116, 10.064, 20.847], [3.481, 2.024, 22.699], [4.671, 7.166, 21.064], [10.138, 3.767, 23.188], [6.178, 3.56, 19.46], [2.234, 3.638, 20.501], [3.447, 1.989, 20.516], [0.651, 4.188, 19.318], [6.003, 9.016, 22.895], [8.796, 9.717, 18.691], [10.066, 4.121, 20.947], [3.479, 9.015, 22.702], [3.516, 3.766, 24.657], [8.725, 5.516, 22.702], [2.224, 5.516, 24.287], [3.99, 8.904, 20.363], [2.634, 9.076, 16.139], [8.542, 5.432, 20.568], [2.224, 9.015, 24.286], [6.977, 0.038, 17.883], [8.767, 0.269, 24.649], [8.765, 7.267, 24.661], [7.473, 9.015, 24.283], [9.891, 7.415, 21.09], [10.141, 0.267, 23.182], [6.326, 3.766, 24.708], [3.476, 5.516, 22.701], [7.475, 2.018, 24.279], [3.516, 7.266, 24.656], [4.891, 0.267, 23.184], [6.328, 0.269, 24.708], [1.076, 3.765, 24.714], [3.627, 5.384, 20.526], [7.473, 5.515, 24.286], [6.047, 3.886, 15.883], [1.692, 0.108, 15.484], [1.078, 0.268, 24.709], [1.075, 7.269, 24.718], [6.325, 7.267, 24.711], [4.11, 3.939, 13.625], [7.514, 7.246, 19.899], [4.437, 0.287, 21.047], [4.887, 3.766, 23.183], [8.727, 9.013, 22.7], [7.31, 3.948, 20.978], [5.176, 6.586, 16.617], [0.753, 2.019, 22.895], [4.888, 7.265, 23.185], [2.202, 8.142, 20.677], [6.579, 6.6, 18.035], [9.936, 5.85, 19.03], [4.703, 3.692, 21.043], [7.877, 8.8, 14.432], [8.618, 3.425, 14.25], [4.331, 2.474, 16.404], [3.516, 4.568, 16.287], [5.083, 5.353, 19.063], [10.392, 10.016, 14.746], [1.168, 7.696, 13.919], [5.354, 0.323, 16.652], [10.125, 4.251, 17.057], [0.548, 8.353, 18.72], [2.17, 1.622, 16.906], [3.483, 6.954, 14.862], [8.209, 3.377, 16.449], [6.925, 0.306, 11.949], [3.39, 0.74, 11.771], [0.97, 6.489, 15.931], [9.621, 8.296, 16.608], [7.617, 7.297, 13.501], [7.942, 6.018, 16.566], [2.893, 6.734, 17.207], [0.464, 0.042, 17.386], [5.133, 8.752, 15.567], [7.546, 4.796, 18.626], [0.584, 8.615, 20.503]]}, "structure_after_r2SCAN": {"cell_angstrom": [10.5, 10.5, 30.0], "elements": "Si Si O O Si O O Si O Si Si Si O O O O Si Si O O O O Si O O O O O Si O Si O O O O O Si O Si O Si O O O O O O O O O Si O Si Si Si Si O Si O O O O O Si Si O O O O O O Si O Hf O Hf O O O O O O O O O Hf O Hf Hf O O O O O O Hf Hf O Hf Hf O O O O O O Hf Hf O Hf Hf Hf O O Hf O Hf O O Hf O Hf O O Hf Hf O Hf O O O O O O Hf O O O O Hf O Hf O O O O Th O O O Th O O O O O Th Th O O O Ge O Th O Th O Ge", "tags": "011000010001101000101101010110100101011010111000000101110001111011010101222121111121211212211212111121122221112122212222222212112221112211221111111111111111111111111111", "positions_angstrom": [[4.136, 7.156, 6.481], [9.713, 8.88, 17.524], [8.412, 4.285, 11.52], [8.192, 3.64, 8.799], [0.783, 10.255, 6.133], [3.46, 0.611, 9.165], [5.888, 6.121, 8.7], [3.358, -0.032, 13.163], [10.328, 5.417, 8.078], [1.398, 2.364, 6.626], [1.23, 7.497, 6.052], [5.222, 3.148, 12.585], [9.97, 7.694, 12.295], [1.045, 3.868, 6.202], [2.574, 2.768, 10.18], [9.166, 0.664, 8.998], [3.33, 0.616, 7.558], [4.938, 7.411, 9.096], [7.465, 7.447, 11.587], [4.761, 0.127, 7.018], [7.46, 1.963, 10.761], [5.808, 6.817, 13.952], [5.347, 4.935, 7.677], [2.001, 9.587, 13.394], [4.253, 4.158, 8.587], [3.775, 7.912, 18.334], [7.31, 9.97, 7.234], [1.473, 6.58, 9.894], [8.973, 8.058, 11.082], [4.71, 5.647, 6.362], [8.456, 3.15, 10.342], [0.608, 2.029, 8.007], [0.932, 1.259, 5.498], [1.07, 0.621, 10.23], [3.703, 7.352, 8.04], [3.331, 5.101, 10.882], [5.804, 9.42, 7.302], [5.026, 3.201, 10.971], [7.988, 4.367, 13.085], [8.168, 1.87, 6.852], [10.481, 1.494, 9.405], [9.794, 10.191, 6.729], [8.08, 0.142, 16.107], [8.219, 0.604, 13.52], [3.092, 0.936, 14.489], [0.265, 6.257, 5.609], [1.03, 7.616, 7.681], [5.348, 8.243, 6.234], [2.071, 10.156, 7.151], [5.714, 8.797, 8.806], [7.937, 3.423, 7.226], [10.019, 2.694, 10.361], [8.584, 0.428, 7.476], [2.578, 1.169, 10.38], [3.808, 3.811, 10.102], [2.775, 6.595, 10.84], [6.418, 3.913, 7.049], [10.377, 4.962, 6.516], [2.784, 7.264, 5.624], [4.133, 7.474, 10.488], [4.723, 9.622, 13.335], [8.598, 9.608, 11.004], [8.43, 5.843, 13.672], [0.256, 6.779, 8.846], [8.568, 10.038, 14.658], [5.68, 1.706, 13.056], [2.973, 2.084, 6.928], [9.502, 7.443, 9.644], [0.846, 8.879, 5.282], [2.327, 7.012, 12.29], [8.918, 4.305, 6.271], [0.983, 0.813, 18.097], [3.12, -0.182, 24.475], [9.74, 6.816, 23.011], [5.606, 1.566, 22.711], [9.638, 6.011, 17.021], [5.604, 5.065, 22.718], [4.114, 2.02, 18.642], [6.371, 9.746, 19.696], [-0.099, 1.884, 18.524], [6.32, 4.332, 13.047], [1.873, 0.259, 19.313], [0.355, 8.564, 22.719], [1.844, 5.212, 18.888], [0.352, 5.067, 22.724], [4.71, 5.103, 14.667], [6.715, 1.811, 17.946], [1.827, 1.567, 24.103], [7.814, 8.678, 20.401], [8.368, 3.315, 24.48], [8.329, 1.571, 22.516], [6.384, 8.25, 17.137], [9.777, 9.59, 20.634], [3.082, 1.573, 22.519], [4.265, 6.73, 20.889], [9.74, 3.316, 23.008], [5.832, 3.179, 19.307], [1.874, 3.176, 20.286], [3.102, 1.548, 20.344], [0.282, 3.768, 19.129], [5.605, 8.565, 22.716], [8.49, 9.314, 18.473], [9.675, 3.661, 20.764], [3.08, 8.564, 22.522], [3.118, 3.316, 24.478], [8.326, 5.065, 22.523], [1.826, 5.065, 24.108], [3.574, 8.468, 20.201], [2.344, 8.76, 15.897], [8.184, 5.002, 20.406], [1.826, 8.564, 24.106], [6.718, -0.278, 17.723], [8.369, -0.182, 24.47], [8.367, 6.816, 24.481], [7.075, 8.564, 24.104], [9.51, 6.953, 20.926], [9.743, -0.184, 23.003], [5.927, 3.315, 24.529], [3.077, 5.065, 22.521], [7.077, 1.567, 24.1], [3.117, 6.815, 24.476], [4.493, -0.184, 23.005], [5.93, -0.182, 24.529], [0.677, 3.314, 24.535], [3.258, 4.941, 20.339], [7.075, 5.064, 24.106], [5.863, 3.587, 15.731], [1.469, -0.134, 15.332], [0.68, -0.183, 24.529], [0.677, 6.818, 24.539], [5.927, 6.816, 24.532], [3.964, 3.68, 13.453], [7.154, 6.885, 19.741], [4.077, -0.171, 20.872], [4.489, 3.316, 23.004], [8.329, 8.562, 22.521], [6.928, 3.523, 20.84], [4.979, 6.238, 16.444], [0.355, 1.568, 22.716], [4.49, 6.814, 23.005], [1.79, 7.675, 20.437], [6.326, 6.254, 17.878], [9.586, 5.445, 18.936], [4.333, 3.267, 20.871], [7.59, 8.739, 14.199], [8.516, 3.356, 14.198], [4.134, 2.151, 16.29], [3.323, 4.222, 16.098], [4.718, 4.966, 18.876], [10.185, 9.77, 14.602], [1.022, 7.457, 13.872], [5.121, 0.009, 16.458], [9.958, 3.972, 16.974], [0.089, 7.83, 18.444], [1.913, 1.294, 16.819], [3.272, 6.613, 14.741], [7.996, 3.094, 16.353], [6.88, 0.185, 11.883], [3.298, 0.721, 11.743], [0.768, 6.172, 15.838], [9.322, 7.977, 16.29], [7.391, 7.197, 13.322], [7.764, 5.693, 16.51], [2.7, 6.254, 17.052], [0.221, -0.37, 17.216], [4.845, 8.471, 15.404], [7.209, 4.414, 18.501], [0.172, 8.109, 20.248]]}, "run_times": ["melt and quench of 2 cells with the learned potential PET-MAD, 64 runs (168 atoms): 3,576 to 6,918 s each on 4 vCPUs (AMD EPYC, Intel Xeon).", "r²SCAN relaxation, 127 runs (168 atoms): 183 to 1,219 s each on 16 vCPUs (AMD EPYC, Intel Xeon).", "HSE06 single point, 4 runs (168 atoms): 518 to 1,259 s each on 16 vCPUs (AMD EPYC, Intel Xeon)."]}